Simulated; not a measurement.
{"formula": "Ba4BiSn3O12", "space_group": "Im-3m", "property": "Bader charges", "method": {"name": "r²SCAN, with Bader's analysis of the density", "program": "our DFT code", "known_error": "In our tests on over 100 crystals, our DFT code's and VASP's mean charges of an element differed by 0.01 e in the median, and by about 0.3 e at most, in perchlorates, where our DFT code's match a calculation with all the electrons."}, "notes": ["Sites are numbered by element in the order of the structure's list, and are given only where an element's atoms differ by 0.05 e or more.", "A Bader charge is not an oxidation state: in a salt it's usually smaller, and in an alloy it also counts how the atoms share the space.", "Our own script averages the atoms' charges, and gives any maximum of the density on a bond between two like atoms of a non-metal or metalloid to those atoms.", "Electrons between the atoms, as in an electride, count as an atom's unless the density has a maximum there.", "The values leave out spin–orbit coupling."], "caution": "The crystal's structure or ground state is in some doubt; see the notes after the results.", "structure": {"cell": {"a": 8.395}, "sites": [["Ba", "8c", 0.25, 0.25, 0.25], ["Bi", "2a", 0, 0, 0], ["Sn", "6b", 0, 0.5, 0.5], ["O", "12d", 0.25, 0, 0.5], ["O", "12e", 0.2578, 0, 0]], "relaxed_in": "r²SCAN", "starting_structure": "a calculated one from the Alexandria database"}, "values": {"mean_charges_e": {"Ba": 1.59, "Bi": 2.32, "Sn": 2.53, "O": -1.36}, "charges_of_unlike_sites_e": {"O1": -1.39, "O2": -1.33}, "mean_basin_volumes_Å3": {"Ba": 22.5, "Bi": 13.3, "Sn": 9.8, "O": 13.6}}, "ground_state": {"method": "r²SCAN", "program": "our DFT code", "energy_above_hull_meV_per_atom": 27, "magnetic_order": "none"}, "notes_on_the_results": {"notes": ["The remaining notes are on the crystal's structure and ground state.", "The ground state's Fermi level lies about 0.8 eV below a gap of about 2.0 eV, with 1 hole between them for every 20 atoms.", "By the formula's charges, its Bi has a partly filled s shell, so in the real crystal those ions may split into two valences and open a gap. In our tests BaBiO₃, SrBiO₃ and BiO₂ were metals with one Bi site, but had gaps in lower forms with two."]}, "run_times": {"this_property": ["Our DFT code, r²SCAN single point with Bader charges (20 atoms, 7×7×7 k-mesh): 27 s on 4 vCPUs (AMD EPYC)."]}}